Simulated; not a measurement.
{"formula": "Li8Nb2O9", "space_group": "P-1", "property": "point defect", "of": {"defect": "interstitial Li"}, "method": {"name": "r²SCAN supercell at one k-point, searched from several starting structures in PBEsol, corrected for its size, and set against HSE06's band edges", "program": "VASP 6.6.1, with our DFT code for the band edges and the permittivity, and pydefect 0.10.1 for the correction"}, "notes": ["Charges from +1 to −1 were calculated, in a supercell of 152 atoms whose images lie 8.8 Å apart. There, at one mean-value k-point, away from Γ, VASP relaxed six defect structures with PBEsol, and then, with r²SCAN, the best at each charge that the defect held. A relaxation stops, often at its first step in the second functional, once it is predicted to gain under 4 meV more in the first or 8 meV in the second, and that gain is counted. One that runs out of steps may have up to 50 meV left. The size correction (after Kumagai and Oba) uses a static permittivity of 18 to 21 by axis.", "Only its likeliest places were calculated, so a lower one may have been missed. Only the nearest neighbours are listed, so longer bonds may be left out. In such a compound of Nb, HSE06's gap may be too wide as well as too narrow, and the levels' depths err with it. The edges' error also passes into the formation energies of charged states, and of those with a shallow or localised carrier.", "The remaining notes are on the crystal's structure and ground state.", "In a wide-gap oxide of Ti, V, Nb, Ta, Mo or W, the gap in r²SCAN is typically 0 to 15% below the measured edge of absorption, by our tests."], "structure": {"cell": {"a": 5.845, "b": 8.763, "c": 15.144, "alpha": 87.15, "beta": 79.16, "gamma": 70.65}, "sites": [["Li", "2i", 0.0216, 0.1257, 0.0429], ["Li", "2i", 0.0672, 0.6216, 0.462], ["Li", "2i", 0.0913, 0.8776, 0.7368], ["Li", "2i", 0.0957, 0.4083, 0.1429], ["Li", "2i", 0.1705, 0.6239, 0.2383], ["Li", "2i", 0.1751, 0.8702, 0.5372], ["Li", "2i", 0.2056, 0.3732, 0.9605], ["Li", "2i", 0.2445, 0.909, 0.3459], ["Li", "2i", 0.2856, 0.6274, 0.0498], ["Li", "2i", 0.2897, 0.3758, 0.7625], ["Li", "2i", 0.3297, 0.1289, 0.4456], ["Li", "2i", 0.3684, 0.8394, 0.1599], ["Li", "2i", 0.416, 0.3789, 0.5235], ["Li", "2i", 0.4395, 0.8771, 0.9781], ["Li", "2i", 0.4496, 0.1246, 0.261], ["Li", "2i", 0.4741, 0.6589, 0.6483], ["Nb", "2i", 0.0065, 0.3735, 0.3498], ["Nb", "2i", 0.1413, 0.1245, 0.8565], ["Nb", "2i", 0.2426, 0.1274, 0.6385], ["Nb", "2i", 0.3924, 0.6237, 0.8553], ["O", "2i", 0.0229, 0.3555, 0.8567], ["O", "2i", 0.0367, 0.1369, 0.5546], ["O", "2i", 0.0422, 0.8739, 0.2523], ["O", "2i", 0.1005, 0.6342, 0.9404], ["O", "2i", 0.1034, 0.3764, 0.6574], ["O", "2i", 0.1302, 0.1431, 0.3436], ["O", "2i", 0.1462, 0.8877, 0.0629], ["O", "2i", 0.193, 0.6235, 0.7494], ["O", "2i", 0.2053, 0.3842, 0.4365], ["O", "2i", 0.2638, 0.8731, 0.8429], ["O", "2i", 0.2775, 0.6142, 0.5593], ["O", "2i", 0.3094, 0.3725, 0.2471], ["O", "2i", 0.3401, 0.113, 0.9437], ["O", "2i", 0.359, 0.8961, 0.643], ["O", "2i", 0.4217, 0.364, 0.0563], ["O", "2i", 0.4238, 0.1251, 0.7506], ["O", "2i", 0.4747, 0.8575, 0.441], ["O", "2i", 0.4882, 0.6059, 0.1558]], "relaxed_in": "r²SCAN", "starting_structure": "a calculated one from the Materials Project"}, "values": {"host_band_gap_eV": 4.94, "stable_charges": [1, 0], "further_charges_may_be_stable": true, "transition_levels": [{"charges": "+1/0", "above_valence_band_eV": 4.25, "below_conduction_band_eV": 0.69, "kind": "electron localised at the defect"}], "formation_energy_with_fermi_level_at_valence_band_top_eV": {"+1": -2.9, "0": 1.35}, "formation_energy_with_fermi_level_in_mid_gap_eV": -0.43, "growth_for_these_energies": {"favours_the_defect": "most", "chemical_potentials_from_elements_at_0_K_eV": {"Li": -0.59}, "in_equilibrium_with": ["solid Li₂O from the Materials Project", "solid LiNbO₂ from the Materials Project"]}, "opposite_growth": {"chemical_potentials_from_elements_at_0_K_eV": {"Li": -2.55}, "in_equilibrium_with": ["O₂ gas at 1000 K and 1 bar", "solid Li₃NbO₄ from the Materials Project"], "adds_to_formation_energy_eV": 1.96}, "unpaired_electrons": {"+1": 0, "0": 1}, "capture_of_a_carrier": {"charge_before": 0, "captures": "hole", "zero_phonon_line_eV": 4.25, "relaxation_energy_eV": 0.92, "mean_phonon_energy_meV": 89, "huang_rhys_factor": 10.3, "classical_barrier_to_nonradiative_capture_eV": 3.04, "emission_peak_if_radiative_eV": 3.34, "emission_width_at_300_K_eV": 0.69}}, "ground_state": {"method": "r²SCAN", "program": "our DFT code", "energy_above_hull_meV_per_atom": 0, "magnetic_order": "none"}, "notes_on_the_results": {"notes": ["Aligned by the mean electrostatic potential, HSE06's valence-band top lies 0.77 eV below r²SCAN's, and its conduction-band bottom 0.33 eV above r²SCAN's, whose gap is 3.84 eV with the supercell's settings. Unless it is said below, a deep level stays put while those edges move, so its depth changes by that edge's shift.", "At the level (+1/0) the electron is localised on a single Nb (one with 6 O neighbours). Its energy is taken from the orbital that it fills, in the distorted cell with that orbital empty, since r²SCAN would spread it out, and moves with the conduction-band bottom from r²SCAN to HSE06. It isn't known whether the defect can turn negative, since no starting structure put a second electron into the first one's distortion.", "At a charge of +1, it has 3 O at 1.80 to 1.86 Å and 2 Li at 2.12 Å. At a charge of 0 the defect has the localised electron. 73% of its orbital is on one Nb. The Nb's 6 bonds to O, of 1.94 to 2.10 Å, lengthen by between 0.01 and 0.09 Å.", "From its element at 0 K, whatever else that would form, it costs 0.59 eV less.", "At a charge of 0 the defect can capture a hole from the valence-band top, which frees 4.25 eV. The atoms then move, by 1.2 amu^½ Å in mass-weighted distance, and give 0.92 eV to phonons, so the emission peaks at 3.34 eV. Of that relaxation, 0.31 eV is the correction for the cell's size, mostly for the ions' polarisation beyond it. The motion and its forces are only those within the cell. By the forces that set off that motion, the phonons' mean energy is 89 meV, and so the Huang–Rhys factor is 10. That makes the band 0.67 eV wide at half its height in the cold, and 0.69 eV at 300 K. The two states' parabolas cross 3.0 eV up, which is the classical barrier to capture without light. Any error in HSE06's gap passes into these energies. Stiff modes rule the phonons' mean energy, so the Huang–Rhys factor is a lower bound. The hole is taken from its band's edge, though by this method it first traps itself in this crystal, by 0.84 eV, which would lower the zero-phonon line by as much. In our tests in GaN, this method's emission peaks were 0.15 to 0.9 eV too low.", "By this method an electron also traps itself in the perfect crystal, by 0.41 eV, so no more than the rest of its depth binds it to the defect.", "O₂ is taken as no richer than at 1000 K and 1 bar, and all else is at 0 K. With the Fermi level less than 2.90 eV above the valence-band top its energy is below zero, so it would form until it had pushed the Fermi level back."], "on_the_method": {"known_error": "This sort of defect wasn't checked systematically, but donors' levels deeper than 0.1 eV were 0.4 eV from measured ones on average, and anion vacancies' 0.6 eV; formation energies were 0.5 eV off for Schottky and Frenkel pairs, nearly all in halides, and a like calculation of neutral oxygen vacancies was 0.8 eV off."}}, "run_times": {"this_property": ["Our DFT code, r²SCAN single point (76 atoms, 16 k-points): 25 s on 4 vCPUs (Intel Xeon 6975P-C).", "Our DFT code, HSE06 single point with band energies (76 atoms, 12 k-points, bands at 3 k-points): 5.0 min on 32 vCPUs (Intel Xeon).", "Our DFT code, r²SCAN single point with band energies (76 atoms, 30 k-points, bands at 4 k-points): 11 s on 16 vCPUs (AMD EPYC).", "Our DFT code, r²SCAN DFPT Γ-point phonons, permittivity and Born charges with their ground state (76 atoms, 16 k-points, further k-points of its own for the field's response): 13 s on one H100 GPU.", "pydefect, finite-size charge corrections, 14 runs: 2 to 11 s each on 4 vCPUs, summing to 66 s.", "Its runs, timed or not, include those on the perfect crystal, and any on an element, but not those behind its hull of competing phases."]}}